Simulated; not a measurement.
{"series": "Zn on the Al site of amorphous Al₂O₃ in a stack of amorphous Al₂O₃ on amorphous In₃GaZn₂O₈, by its depth at interface 2, amorphous In₃GaZn₂O₈ over amorphous Al₂O₃", "what_changes": "its depth, and with it the local bonds and strain, and the potential of any built-in field, which in a glass is an accident of this small cell", "about": "These values are gathered from the members' own records, and the series may have further members that aren't given here. A pair of members is compared in the methods that have both. The methods disagree on it if two put it in opposite orders, each by more than any stated margin, and it's otherwise too close to tell if one is within that margin. Signs are counted likewise. A percentage is null where the mean size is within the margin. Agreement between methods doesn't show that they're right.", "quantities": [{"quantity": "the formation energy of charge −1, in eV, with atoms exchanged with their elements and the Fermi level at the valence edge of amorphous In₃GaZn₂O₈", "methods_and_checks": ["Plane-wave PAW DFT, with waves that fade out about a cutoff of 510 eV and end at 561, the one k-point (¼, ¼, ¼) and 0.01 eV of Gaussian smearing. The meta-GGA r²SCAN and the screened hybrid HSE06 each relaxed all the atoms, at a fixed lattice. Each cell is a periodic stack of 200 to 350 atoms or so, and a charge's images are corrected for in a model of layered dielectrics. Each charge has the lowest form that a search found near that site with the charge kept at the defect. Where a level lies outside the stack's gap, one of its charges is only metastable, and may lie several eV over a form that gives its carrier to the bands. A layer's band edges are calculated apart, in the same functional on a k-mesh, and lined up by the potential at its inner atoms. They are the bulk material's, and lack a thin layer's confinement, though a monolayer's are those of the lone sheet. A crystal's have r²SCAN's shift from spin–orbit coupling, which nothing else has, and a glass's lie in the tails of its bands. Against 10 measured levels of dangling bonds at Si and SiC under SiO₂, HSE06 was 0.58 eV off on average (28% of the gap). That failed our check, as it did no better between like cases than predicting no change. On Si its +1/0 levels were on average 0.31 eV too low (28%), and its 0/−1 levels 0.13 eV too high (12%). On SiC those of a C adatom over a second-layer C, which may not be the measured centre, were 2.01 eV too high (62%). Against 46 measured levels of main-group defects in bulk crystals, placed in the middle of such stacks' channels, HSE06 gave a value for 43, and was 0.13 eV off on average (7% of the gap). That missed our marks, but beat predicting no change between like cases. Against 24 measured levels of transition metals placed likewise, HSE06 was 0.18 eV off on average (13% of the gap). That passed our check. Against 9 measured levels in insulators, which are less surely assigned, HSE06 gave a value for 7, and was 0.54 eV off on average (8% of the insulator's calculated gap), mostly too low. That missed our marks, but beat predicting no change between like cases. Against 36 measured valence offsets at insulators, HSE06 was 0.73 eV off on average (36% of their size), mostly too low. That missed our marks, but beat predicting no change between like cases. HSE06's isotropic hyperfine couplings were a median of 22% from 9 measured ones. That missed our marks, but beat predicting no change between like cases."], "members": [{"member": "4.8 Å into the amorphous Al₂O₃ from interface 2, amorphous In₃GaZn₂O₈ over amorphous Al₂O₃ (at Al151, which was bonded to five O)", "HSE06": 6.75, "HISS": 7.42, "r²SCAN": 5.99}, {"member": "2.3 Å into the amorphous Al₂O₃ from interface 2, amorphous In₃GaZn₂O₈ over amorphous Al₂O₃ (at Al173, which was bonded to four O)", "note": "In charge 0 the atoms ended in different forms in HSE06 and r²SCAN, so part of their difference is one of structure.", "HSE06": 6.69, "HISS": 7.4, "r²SCAN": 5.89}, {"member": "1.2 Å into the amorphous Al₂O₃ from interface 2, amorphous In₃GaZn₂O₈ over amorphous Al₂O₃ (at Al170, which was bonded to four O)", "note": "In HSE06's charge +1 the stack's own anions have bonded to each other (O93–O128), which takes two holes. A level that makes such a bond may be the stack's own, and the search reaches it beside only some defects.", "HSE06": 6.53, "HISS": 7.27, "r²SCAN": 5.75}, {"member": "0.7 Å into the amorphous Al₂O₃ from interface 2, amorphous In₃GaZn₂O₈ over amorphous Al₂O₃ (at Al148, which was bonded to five O)", "HSE06": 6.11, "HISS": 6.77, "r²SCAN": 5.3}], "agreement": {"margin": 0.05, "all methods": {"on_each_member's_sign": {"agree": 4, "disagree": 0}, "on_each_pair's_order": {"agree": 5, "disagree": 0, "too_close_to_tell": 1}}, "HISS against HSE06": {"on_each_member's_sign": {"agree": 4, "disagree": 0}, "on_each_pair's_order": {"agree": 5, "disagree": 0, "too_close_to_tell": 1}, "mean_difference": 0.695, "mean_absolute_difference_as_percent_of_the_mean_size": 10.7, "mean_absolute_difference_in_changes_between_members_as_percent_of_their_mean_size": 13.5}, "r²SCAN against HSE06": {"on_each_member's_sign": {"agree": 4, "disagree": 0}, "on_each_pair's_order": {"agree": 6, "disagree": 0}, "mean_difference": -0.788, "mean_absolute_difference_as_percent_of_the_mean_size": 12.1, "mean_absolute_difference_in_changes_between_members_as_percent_of_their_mean_size": 8.2}}}, {"quantity": "the level 0/−1, in eV over the valence edge of amorphous In₃GaZn₂O₈", "methods_and_checks": ["Plane-wave PAW DFT, with waves that fade out about a cutoff of 510 eV and end at 561, the one k-point (¼, ¼, ¼) and 0.01 eV of Gaussian smearing. The meta-GGA r²SCAN and the screened hybrid HSE06 each relaxed all the atoms, at a fixed lattice. Each cell is a periodic stack of 200 to 350 atoms or so, and a charge's images are corrected for in a model of layered dielectrics. Each charge has the lowest form that a search found near that site with the charge kept at the defect. Where a level lies outside the stack's gap, one of its charges is only metastable, and may lie several eV over a form that gives its carrier to the bands. A layer's band edges are calculated apart, in the same functional on a k-mesh, and lined up by the potential at its inner atoms. They are the bulk material's, and lack a thin layer's confinement, though a monolayer's are those of the lone sheet. A crystal's have r²SCAN's shift from spin–orbit coupling, which nothing else has, and a glass's lie in the tails of its bands. Against 10 measured levels of dangling bonds at Si and SiC under SiO₂, HSE06 was 0.58 eV off on average (28% of the gap). That failed our check, as it did no better between like cases than predicting no change. On Si its +1/0 levels were on average 0.31 eV too low (28%), and its 0/−1 levels 0.13 eV too high (12%). On SiC those of a C adatom over a second-layer C, which may not be the measured centre, were 2.01 eV too high (62%). Against 46 measured levels of main-group defects in bulk crystals, placed in the middle of such stacks' channels, HSE06 gave a value for 43, and was 0.13 eV off on average (7% of the gap). That missed our marks, but beat predicting no change between like cases. Against 24 measured levels of transition metals placed likewise, HSE06 was 0.18 eV off on average (13% of the gap). That passed our check. Against 9 measured levels in insulators, which are less surely assigned, HSE06 gave a value for 7, and was 0.54 eV off on average (8% of the insulator's calculated gap), mostly too low. That missed our marks, but beat predicting no change between like cases. Against 36 measured valence offsets at insulators, HSE06 was 0.73 eV off on average (36% of their size), mostly too low. That missed our marks, but beat predicting no change between like cases. HSE06's isotropic hyperfine couplings were a median of 22% from 9 measured ones. That missed our marks, but beat predicting no change between like cases."], "members": [{"member": "2.3 Å into the amorphous Al₂O₃ from interface 2, amorphous In₃GaZn₂O₈ over amorphous Al₂O₃ (at Al173, which was bonded to four O)", "note": "In charge 0 the atoms ended in different forms in HSE06 and r²SCAN, so part of their difference is one of structure.", "HSE06": 0.63, "HISS": 1.14, "TASK": -0.28, "r²SCAN": -0.53}, {"member": "1.2 Å into the amorphous Al₂O₃ from interface 2, amorphous In₃GaZn₂O₈ over amorphous Al₂O₃ (at Al170, which was bonded to four O)", "note": "In HSE06 these two charges are never the lowest together. In HSE06's charge +1 the stack's own anions have bonded to each other (O93–O128), which takes two holes. A level that makes such a bond may be the stack's own, and the search reaches it beside only some defects.", "HSE06": 0.67, "HISS": 1.11, "TASK": -0.4}, {"member": "0.7 Å into the amorphous Al₂O₃ from interface 2, amorphous In₃GaZn₂O₈ over amorphous Al₂O₃ (at Al148, which was bonded to five O)", "HSE06": 0.18, "HISS": 0.4, "TASK": -0.31}], "agreement": {"margin": 0.05, "HISS against HSE06": {"on_each_member's_sign": {"agree": 3, "disagree": 0}, "on_each_pair's_order": {"agree": 2, "disagree": 0, "too_close_to_tell": 1}, "mean_difference": 0.39, "mean_absolute_difference_as_percent_of_the_mean_size": 79.1, "mean_absolute_difference_in_changes_between_members_as_percent_of_their_mean_size": 59.2}, "TASK against HSE06": {"on_each_member's_sign": {"agree": 0, "disagree": 3}, "on_each_pair's_order": {"agree": 0, "disagree": 1, "too_close_to_tell": 2}, "mean_difference": -0.823, "mean_absolute_difference_as_percent_of_the_mean_size": 166.9, "mean_absolute_difference_in_changes_between_members_as_percent_of_their_mean_size": 118.4}}}, {"quantity": "the formation energy of charge 0, in eV, with atoms exchanged with their elements", "methods_and_checks": ["Plane-wave PAW DFT, with waves that fade out about a cutoff of 510 eV and end at 561, the one k-point (¼, ¼, ¼) and 0.01 eV of Gaussian smearing. The meta-GGA r²SCAN and the screened hybrid HSE06 each relaxed all the atoms, at a fixed lattice. Each cell is a periodic stack of 200 to 350 atoms or so, and a charge's images are corrected for in a model of layered dielectrics. Each charge has the lowest form that a search found near that site with the charge kept at the defect. Where a level lies outside the stack's gap, one of its charges is only metastable, and may lie several eV over a form that gives its carrier to the bands. A layer's band edges are calculated apart, in the same functional on a k-mesh, and lined up by the potential at its inner atoms. They are the bulk material's, and lack a thin layer's confinement, though a monolayer's are those of the lone sheet. A crystal's have r²SCAN's shift from spin–orbit coupling, which nothing else has, and a glass's lie in the tails of its bands. Against 10 measured levels of dangling bonds at Si and SiC under SiO₂, HSE06 was 0.58 eV off on average (28% of the gap). That failed our check, as it did no better between like cases than predicting no change. On Si its +1/0 levels were on average 0.31 eV too low (28%), and its 0/−1 levels 0.13 eV too high (12%). On SiC those of a C adatom over a second-layer C, which may not be the measured centre, were 2.01 eV too high (62%). Against 46 measured levels of main-group defects in bulk crystals, placed in the middle of such stacks' channels, HSE06 gave a value for 43, and was 0.13 eV off on average (7% of the gap). That missed our marks, but beat predicting no change between like cases. Against 24 measured levels of transition metals placed likewise, HSE06 was 0.18 eV off on average (13% of the gap). That passed our check. Against 9 measured levels in insulators, which are less surely assigned, HSE06 gave a value for 7, and was 0.54 eV off on average (8% of the insulator's calculated gap), mostly too low. That missed our marks, but beat predicting no change between like cases. Against 36 measured valence offsets at insulators, HSE06 was 0.73 eV off on average (36% of their size), mostly too low. That missed our marks, but beat predicting no change between like cases. HSE06's isotropic hyperfine couplings were a median of 22% from 9 measured ones. That missed our marks, but beat predicting no change between like cases."], "members": [{"member": "2.3 Å into the amorphous Al₂O₃ from interface 2, amorphous In₃GaZn₂O₈ over amorphous Al₂O₃ (at Al173, which was bonded to four O)", "note": "In charge 0 the atoms ended in different forms in HSE06 and r²SCAN, so part of their difference is one of structure.", "HSE06": 6.06, "HISS": 6.25, "r²SCAN": 6.43}, {"member": "1.2 Å into the amorphous Al₂O₃ from interface 2, amorphous In₃GaZn₂O₈ over amorphous Al₂O₃ (at Al170, which was bonded to four O)", "note": "In HSE06's charge +1 the stack's own anions have bonded to each other (O93–O128), which takes two holes. A level that makes such a bond may be the stack's own, and the search reaches it beside only some defects.", "HSE06": 5.86, "HISS": 6.16}, {"member": "0.7 Å into the amorphous Al₂O₃ from interface 2, amorphous In₃GaZn₂O₈ over amorphous Al₂O₃ (at Al148, which was bonded to five O)", "HSE06": 5.93, "HISS": 6.37}], "agreement": {"margin": 0.05, "all methods": {"on_each_member's_sign": {"agree": 3, "disagree": 0}, "on_each_pair's_order": {"agree": 2, "disagree": 1}}, "HISS against HSE06": {"on_each_member's_sign": {"agree": 3, "disagree": 0}, "on_each_pair's_order": {"agree": 2, "disagree": 1}, "mean_difference": 0.31, "mean_absolute_difference_as_percent_of_the_mean_size": 5.2, "mean_absolute_difference_in_changes_between_members_as_percent_of_their_mean_size": 125.0}}}]}